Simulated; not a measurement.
{"formula": "CdSbP", "space_group": "C2", "property": "second-order optical susceptibility", "method": {"name": "r²SCAN perturbation theory to third order, for the electrons at low frequency with the ions held, on the structure from r²SCAN+rVV10", "program": "The DFT code, with our own scripts for the figures over directions", "known_error": "In our tests on CdTe, ZnGeP₂, GaAs and ZnO, whose gaps in r²SCAN are under 1.5 eV, the largest entries were 1.2, 1.2, 1.35 and 3.2 times those measured with infrared light (ZnO's by Zu et al., arXiv:2304.14532), and a smaller entry was far rougher."}, "notes": ["The response has local fields but no excitons, and keeps r²SCAN's own gap, which is about 0.5 eV on its k-mesh, though a mesh can miss the band edges.", "d is half of χ⁽²⁾, in Voigt's notation with x along a, y along b and z normal to both. Symmetry, and Kleinman's at low frequency, gives the entries that aren't listed, and all change sign in the inverted crystal.", "A powder's d is Kurtz and Perry's root mean square over orientations, which ignores phase matching. The largest d is a size, without its sign.", "The values leave out spin–orbit coupling."], "caution": "The crystal's structure or ground state is in some doubt; see the notes after the results.", "values": {"powder_d_pm_per_V": 42.7, "largest_d_with_pump_and_harmonic_polarised_alike_pm_per_V": 67.4, "light_polarised_for_that_d": "at θ = 73° from z and φ = 34° from x", "d_pm_per_V": {"d16": -51.8, "d14": -29.6, "d22": 27.2, "d23": 20.1}, "refractive_indices_for_light_polarised": {"along b": 3.592, "at θ = 55° from z and φ = 0° from x": 3.838, "at θ = 35° from z and φ = 180° from x": 4.404}, "miller_ratio_pm_per_V": 0.013}, "structure": {"cell": {"a": 4.75, "b": 11.494, "c": 6.212, "beta": 111.72}, "sites": [["Cd", "2a", 0, 0, 0], ["Cd", "2b", 0, 0.3053, 0.5], ["Sb", "4c", 0.0273, 0.6653, 0.7815], ["P", "4c", 0.1934, 0.358, 0.1681]], "relaxed_in": "r²SCAN+rVV10", "starting_structure": "a calculated one from the Alexandria database"}, "ground_state": {"method": "r²SCAN+rVV10", "program": "dft", "energy_above_hull_meV_per_atom": 64, "magnetic_order": "none"}, "notes_on_the_results": {"notes": ["Miller's ratio is the powder's d over the cube of the mean linear susceptibility. The run bounds its own numerical error at 0.23 pm/V in an entry of d.", "The remaining notes are on the crystal's structure and ground state.", "In r²SCAN+rVV10, a gap as narrow as this crystal's is often half the real one, or less."]}, "run_times": {"this_property": ["r²SCAN DFPT Raman tensors and χ⁽²⁾ with their ground state (6 atoms, 100 k-points, 1,690-point k-mesh for the density and further k-points of its own for the field's response): 11 min on 16 vCPUs (AMD EPYC)."]}}